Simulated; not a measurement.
{"formula": "Mg2Si2As3P", "space_group": "C2", "property": "Seebeck coefficient against doping and temperature", "of": {"carriers": "electrons"}, "method": {"name": "Boltzmann equation at a constant relaxation time, on HSE06's bands with spin–orbit coupling, as our own script fitted them to its levels and r²SCAN's", "program": "The DFT code and BoltzTraP2 26.3.1"}, "notes": ["BoltzTraP2 interpolated the bands from 378 k-points that symmetry leaves distinct, and misses further points near the edges by about 2 meV.", "Each mass is that of one parabolic band with as many electrons and the same conductivity or Seebeck coefficient.", "The values without an axis are for grains of all orientations side by side. In so low a symmetry the axes are the conductivity's principal ones, which are found anew at each doping and temperature.", "While one sign of carrier conducts, the coefficient depends on how the relaxation time changes with energy, and not on its length. The second set of values has scattering in proportion to the density of states, which in doped crystals missed measurements by more, nearly always falling short, and sometimes had the wrong sign.", "Doping only moves the Fermi level in the static crystal's bands, which is crude at 10²¹ per cm³. Phonon drag and polarons are left out, and whether the crystal can be so doped or so heated isn't calculated.", "The remaining notes are on the crystal's structure and ground state.", "The gap in r²SCAN is typically 20 to 30% too narrow, by our tests."], "caution": "Some of these results are doubtful; see the notes after them.", "values": {"net_doping_per_cm3": [1e+18, 1e+19, 1e+20, 1e+21], "seebeck_coefficient_microvolt_per_K": {"300 K": [-355, -170, -56, null], "600 K": [-454, -262, -119, null], "900 K": [-530, -336, -177, null]}, "seebeck_coefficient_with_scattering_by_density_of_states_microvolt_per_K": {"300 K": [-304, -129, -17, null], "600 K": [-393, -201, -45, null], "900 K": [-445, -250, -78, null]}, "seebeck_coefficient_by_axis_microvolt_per_K": {"best conducting": {"300 K": [-354, -169, -53, null], "600 K": [-450, -258, -116, null], "900 K": [-522, -331, -192, null]}, "second": {"300 K": [-355, -170, -55, null], "600 K": [-452, -260, -112, null], "900 K": [-525, -328, -170, null]}, "third": {"300 K": [-357, -173, -59, null], "600 K": [-460, -269, -129, null], "900 K": [-544, -350, -167, null]}}, "conductivity_over_relaxation_time_1e18_per_ohm_m_s": {"300 K": [0.081, 0.8, 7.3, null], "600 K": [0.078, 0.77, 7.2, null], "900 K": [0.074, 0.73, 7.0, null]}, "conductivity_over_relaxation_time_by_axis_1e18_per_ohm_m_s": {"best conducting": {"300 K": [0.086, 0.84, 7.5, null], "600 K": [0.081, 0.8, 7.3, null], "900 K": [0.075, 0.74, 7.2, null]}, "second": {"300 K": [0.084, 0.83, 7.4, null], "600 K": [0.08, 0.79, 7.3, null], "900 K": [0.075, 0.74, 6.9, null]}, "third": {"300 K": [0.072, 0.72, 7.0, null], "600 K": [0.072, 0.72, 7.1, null], "900 K": [0.071, 0.71, 6.8, null]}}, "undoped_seebeck_coefficient_microvolt_per_K": {"900 K": -369}, "undoped_seebeck_coefficient_with_scattering_by_density_of_states_microvolt_per_K": {"900 K": -798}, "undoped_seebeck_coefficient_by_axis_microvolt_per_K": {"best conducting": {"900 K": -318}, "second": {"900 K": -405}, "third": {"900 K": -385}}, "undoped_conductivity_over_relaxation_time_1e18_per_ohm_m_s": {"900 K": 5.5e-05}, "undoped_conductivity_over_relaxation_time_by_axis_1e18_per_ohm_m_s": {"best conducting": {"900 K": 5.5e-05}, "second": {"900 K": 5.4e-05}, "third": {"900 K": 5.4e-05}}, "undoped_carriers_of_each_sign_per_cm3": {"900 K": 510000000000000.0}, "fermi_level_above_the_conduction_band_bottom_eV": {"300 K": [-0.04, 0.04, 0.21, null], "600 K": [-0.14, -0.01, 0.19, null], "900 K": [-0.26, -0.08, 0.16, null]}, "conductivity_mass_in_electron_masses": {"300 K": [0.35, 0.35, 0.38, null], "600 K": [0.36, 0.37, 0.39, null], "900 K": [0.38, 0.38, 0.4, null]}, "seebeck_mass_in_electron_masses": {"300 K": [0.34, 0.34, 0.41, null], "600 K": [0.37, 0.37, 0.48, null], "900 K": [0.44, 0.45, 0.56, null]}, "highest_power_factor_over_relaxation_time_1e10_W_per_m_K2_s": {"300 K": 5.4, "600 K": 19, "900 K": 40}, "doping_at_that_power_factor_per_cm3": {"300 K": 5e+20, "600 K": 8e+20, "900 K": 9e+20}, "seebeck_coefficient_at_that_power_factor_microvolt_per_K": {"300 K": -42, "600 K": -65, "900 K": -91}, "with_a_coefficient_of_at_least_100_microvolt_per_K": {"highest_power_factor_over_relaxation_time_1e10_W_per_m_K2_s": {"300 K": 2.4, "600 K": 14, "900 K": 39}, "doping_at_that_power_factor_per_cm3": {"300 K": 2e+19, "600 K": 2e+20, "900 K": 7e+20}, "seebeck_coefficient_at_that_power_factor_microvolt_per_K": {"300 K": -131, "600 K": -100, "900 K": -100}}, "gap_of_these_bands_eV": 1.8}, "structure": {"cell": {"a": 12.021, "b": 5.885, "c": 5.848, "beta": 118.53}, "sites": [["Mg", "4c", 0.1212, 0, 0.8647], ["Si", "4c", 0.123, 0.4879, 0.3784], ["As", "2a", 0, 0.7034, 0], ["As", "4c", 0.2501, 0.7409, 0.7149], ["P", "2b", 0, 0.2853, 0.5]], "relaxed_in": "r²SCAN", "starting_structure": "a calculated one from the Open Quantum Materials Database"}, "ground_state": {"method": "r²SCAN", "program": "dft", "energy_above_hull_meV_per_atom": 2, "magnetic_order": "none"}, "notes_on_the_results": {"notes": ["The bands are r²SCAN's, corrected by a fit to HSE06's own levels at 53 k-points. Near the edges the fit misses a point that is left out of it by about 1 meV, on average.", "The bands have a gap of 1.80 eV, against a gap of 1.50 eV in r²SCAN with spin–orbit coupling.", "Within 0.3 eV of their bottom, the conduction bands have minima at Γ (one valley) and at a point near k = (0.83, 0, 0.17) (2 valleys, 0.25 eV higher). Here k is in the reciprocal axes of the conventional cell. Valleys with a barrier of under 15 meV between them count as one.", "The undoped values hang on the gap, and the coefficient above all on the assumption that electrons and holes have the same relaxation time. At 900 K they hold only for a perfect crystal, since a real one's defects can outnumber so few carriers. At 900 K the coefficient can be tens of μV/K off, since the sums count no state over 18 kT from the Fermi level. At 300 and 600 K the gap is too wide for the sums to give them.", "A null Seebeck coefficient at one doping is where the Fermi level would lie over 0.5 eV beyond the gap, which wasn't calculated.", "The highest power factor is sought among the dopings of 10¹⁷ to 10²¹ per cm³ that give the coefficient the carriers' own sign, and leave the Fermi level within 0.5 eV of the gap. At 600 and 900 K it is still rising at one of those limits. At 300, 600 and 900 K its coefficient is under 100 μV/K in size, so the carriers' own conduction of heat would leave a poor thermoelectric."], "on_the_method": {"known_error": "In our only tests with gaps over 1 eV in r²SCAN, on three oxides and TiCoSb, whose gaps reach 2.2 eV, it fell short of all 14 measured coefficients, typically by a third."}}, "run_times": {"this_property": ["r²SCAN+SOC single point with band energies, 5 runs (8 atoms, 60 k-points): from 11 s (bands at 5 k-points) to 45 s (bands at 172 k-points) on 16 vCPUs (AMD EPYC), summing to 2.1 min.", "Gaussian-process model of a hybrid's correction to the bands, 3 runs: 3 to 4 s each on 4 vCPUs (Intel Xeon), summing to 10 s.", "HSE06+SOC single point with band energies, 2 runs (8 atoms, 3×3×3 k-mesh, light settings): 2.1 min (bands at 19 k-points) and 2.8 min (bands at 24 k-points) on 16 vCPUs (AMD EPYC).", "BoltzTraP2, band interpolation and Boltzmann transport (8 atoms, 16 bands, 378 irreducible k-points): 42 s on 4 vCPUs (Intel Xeon).", "BoltzTraP2, band interpolation and search for valleys (8 atoms, 16 bands, 378 irreducible k-points): 26 s on 4 vCPUs (Intel Xeon).", "Together these used 2.0 vCPU-hours."]}}